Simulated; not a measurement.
{"formula": "YHfSi", "space_group": "P4/nmm", "property": "plasma frequency and Fermi velocity", "method": {"name": "r²SCAN", "program": "The DFT code and BoltzTraP2 26.3.1", "known_error": "In our tests on 28 metals, its plasma frequencies missed the measured ones by 13% in the median and were mostly too high, most of all in the magnets Fe and FeSn, at 1.7 and 2.6 times the measured."}, "notes": ["BoltzTraP2 interpolated the bands from 936 irreducible k-points. The sums over the Fermi surface are at 300 K, without spin–orbit coupling. The plasma frequency is Drude's, unscreened. All electrons are taken to have one mean free path λ, which isn't calculated. Correlations that make electrons heavier are left out.", "These are the figures of the magnetic order that is given, and can change much with that order."], "caution": "The crystal's structure or ground state is in some doubt; see the notes after the results.", "values": {"plasma_frequency_eV": 2.89, "rms_fermi_velocity_1e5_m_per_s": 3.57, "resistivity_times_mean_free_path_1e-16_ohm_m2": 22.1, "lowest_plasma_frequency_eV": 1.69, "highest_plasma_frequency_eV": 3.33, "resistivity_times_mean_free_path_along_best_axis_1e-16_ohm_m2": 17.0, "resistivity_times_mean_free_path_along_worst_axis_1e-16_ohm_m2": 54.3, "spin_polarisation_of_current_percent": -5}, "structure": {"origin_choice": 2, "cell": {"a": 4.165, "c": 7.763}, "sites": [["Y", "2c", 0.25, 0.25, 0.3485], ["Hf", "2a", 0.75, 0.25, 0], ["Si", "2c", 0.25, 0.25, 0.7496]], "relaxed_in": "r²SCAN", "starting_structure": "a calculated one from the Alexandria database"}, "ground_state": {"method": "r²SCAN", "program": "dft", "energy_above_hull_meV_per_atom": 67, "magnetic_order": "ferrimagnetic", "kind_of_order_is_decided_in_this_method": false}, "notes_on_the_results": {"notes": ["The plasma frequency is 3.33 eV in the ab plane and 1.69 along c, with a root mean square of 2.89.", "The resistivity times λ is 17.0 × 10⁻¹⁶ Ω m² in the ab plane and 54.3 along c, with a harmonic mean of 22.1.", "The mean plasma frequency is 2.00 eV for the majority spin and 2.09 eV for the minority spin, which add in squares. In these sums the two spins have 0.23 and 0.34 states per eV and atom, with root-mean-square velocities of 3.89 and 3.33 × 10⁵ m/s. With one relaxation time, the current's spin polarisation is 5%, in favour of the minority spin.", "The remaining notes are on the crystal's structure and ground state.", "The magnetic order is undecided, since the lowest states are too close to rank with confidence. DFT often gives a metal weak moments that the real one lacks, so this one's may not be real."]}, "run_times": {"this_property": ["r²SCAN single point with band energies (6 atoms, 648 k-points, bands at 65 k-points, spin-polarised): 35 s on 4 vCPUs (AMD EPYC).", "r²SCAN single point with band energies, 6 runs (6 atoms, 648 k-points, spin-polarised): from 19 s (bands at 369 k-points) to 31 s (bands at 936 k-points) on 16 vCPUs (AMD EPYC), summing to 2.4 min.", "BoltzTraP2, band interpolation and Boltzmann transport, 4 runs (6 atoms, 11 bands): from 5 s (65 irreducible k-points) to 11 s (936 irreducible k-points) on 4 vCPUs (AMD EPYC), summing to 26 s.", "Together these used 42 vCPU-minutes."]}}